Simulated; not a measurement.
{"formula": "AgAuSb", "space_group": "F-43m", "property": "relaxed structure and formation energy", "method": {"name": "r²SCAN", "program": "dft", "known_error": "On compounds other than oxides and halides in our tests, it missed measured formation enthalpies by 0.06 eV per atom and volumes by 1.6% on average. Its competing phases and elements may have used any of our builds. Put on one zero, their energies agreed within 0.13 meV per atom in nine of ten, but about one magnetic run in fifty ended in another state."}, "notes": ["A learned potential took the relaxation's first steps, and DFT finished it. No distortion of lower symmetry was looked for, except any that an order of spins or orbitals brings, so the crystal may be unstable against one.", "The values with spin–orbit coupling rest on a further run, with no atom moved. All the others leave it out.", "The hull is built from a list of measured and predicted phases of these elements, in the same method. Most of those were relaxed by a learned potential and then loosely by DFT, which in a few left the potential's cell as it was.", "In our tests the cohesive energies of 22 transition metals missed by 0.4 eV per atom on average, and a compound carries its elements' errors in proportion.", "The states at the Fermi level are averaged over about 0.1 eV.", "The formation energy is relative to fcc Ag, fcc Au and rhombohedral Sb.", "Our list of phases has no other structure of this formula, so none was compared."], "values": {"formation_energy_eV_per_atom": -0.014, "energy_above_hull_meV_per_atom": 49, "cohesive_energy_eV_per_atom": 2.96, "band_gap_eV": 0.0, "states_at_fermi_level_per_eV_per_atom": 0.33, "unenhanced_sommerfeld_coefficient_mJ_per_K2_per_mol_of_atoms": 0.78, "density_g_per_cm3": 10.39, "volume_Å3_per_atom": 22.72, "magnetic_order": "none", "formation_energy_with_spin_orbit_eV_per_atom": -0.02, "band_gap_with_spin_orbit_eV": 0.0, "states_at_fermi_level_with_spin_orbit_per_eV_per_atom": 0.34, "dimensions_of_bonding": 3, "is_polar": false, "nearest_neighbours_Å": {"Ag–Au": 2.81, "Au–Sb": 2.81}, "neighbours": {"Ag": "4 Au at 2.81 Å and 6 Sb at 3.24 Å", "Au": "4 Sb at 2.81 Å and 4 Ag at 2.81 Å", "Sb": "4 Au at 2.81 Å and 6 Ag at 3.24 Å"}, "lowest_mixture_of_other_formulas": [{"formula": "AuSb2", "space_group": "Pa-3", "share_of_atoms": 0.5, "formation_energy_eV_per_atom": -0.059, "structure_is_from": "the Materials Project"}, {"formula": "Ag3Au", "space_group": "Pm-3m", "share_of_atoms": 0.267, "formation_energy_eV_per_atom": -0.059, "structure_is_from": "the Materials Project"}, {"formula": "Ag4Au3", "space_group": "Immm", "share_of_atoms": 0.233, "formation_energy_eV_per_atom": -0.074, "structure_is_from": "Alexandria"}], "energy_above_that_mixture_meV_per_atom": 49}, "structure": {"cell": {"a": 6.485}, "sites": [["Ag", "4a", 0, 0, 0], ["Au", "4c", 0.25, 0.25, 0.25], ["Sb", "4b", 0.5, 0.5, 0.5]], "relaxed_in": "r²SCAN", "before_relaxation": {"source": "a calculated one from the Alexandria database", "space_group": "F-43m", "cell": {"a": 6.546}, "sites": [["Ag", "4a", 0, 0, 0], ["Au", "4c", 0.25, 0.25, 0.25], ["Sb", "4b", 0.5, 0.5, 0.5]]}}, "notes_on_the_results": {"notes": ["No lower state came from starting with parallel spins."]}, "run_times": {"relaxation_and_ground_state": ["The learned potential PET-MAD, first guess at the structure, which DFT may not use (3 atoms): 11 s on 4 vCPUs (AMD EPYC).", "r²SCAN single point, 4 runs (3 atoms): from 4 s (5×5×5 k-mesh, spin-polarised) to 5 s (8×8×8 k-mesh, spin-polarised, light settings) on 4 vCPUs (AMD EPYC), summing to 18 s.", "r²SCAN relaxation, 2 runs (3 atoms, 4 steps): 6 s (8×8×8 k-mesh) and 12 s (15×15×15 k-mesh) on 4 vCPUs (AMD EPYC).", "r²SCAN single point with band energies (3 atoms, 9×9×9 k-mesh, bands at 108 k-points): 8 s on 4 vCPUs (AMD EPYC).", "r²SCAN single point with density of states (3 atoms, 2,000 k-points): 10 s on 4 vCPUs (Intel Xeon).", "r²SCAN+SOC single point with density of states (3 atoms, 2,000 k-points): 9 s on 16 vCPUs (Intel Xeon).", "Together these used 6.7 vCPU-minutes."]}}